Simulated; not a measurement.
{"formula": "C11H17NO5", "space_group": "P2_1", "property": "band gap", "method": {"name": "HSE06, without phonons or spin–orbit coupling, but for the values that name the coupling", "program": "dft", "known_error": "In our tests on crystals of molecules or rare-gas atoms, HSE06's gap was 2 to 4.6 eV narrower than our G₀W₀'s and 3.8 narrower than one measured band gap, though 0.3 above one edge of absorption."}, "notes": ["Coordinates of k are in the reciprocal axes of the conventional cell."], "values": {"band_gap_eV": 5.12, "gap_type": "indirect, but nearly direct", "valence_top_at": "zone-boundary point k = (0.5, 0, −0.5)", "conduction_bottom_at": "zone-boundary point k = (0.5, 0, 0)", "least_direct_gap_eV": 5.13, "least_direct_gap_at": "zone-boundary point k = (0.5, 0, −0.5)", "band_gap_with_spin_orbit_eV": 5.12}, "structure": {"cell": {"a": 6.813, "b": 8.656, "c": 10.325, "beta": 104.17}, "sites": [["C", "2a", 0.0224, 0, 0.1087], ["C", "2a", 0.0395, 0.3609, 0.5762], ["C", "2a", 0.0655, 0.6128, 0.819], ["C", "2a", 0.2224, 0.5088, 0.2738], ["C", "2a", 0.2506, 0.9767, 0.1681], ["C", "2a", 0.2559, 0.7917, 0.3483], ["C", "2a", 0.3149, 0.6643, 0.2583], ["C", "2a", 0.3231, 0.8479, 0.0897], ["C", "2a", 0.3675, 0.1225, 0.1538], ["C", "2a", 0.372, 0.7775, 0.4928], ["C", "2a", 0.3851, 0.059, 0.7875], ["H", "2a", -0.0009, 0.5432, 0.9933], ["H", "2a", 0.0178, 0.9794, 0.4378], ["H", "2a", 0.0077, 0.3016, 0.4799], ["H", "2a", 0.0567, 0.3899, 0.8943], ["H", "2a", 0.0582, 0.515, 0.2468], ["H", "2a", 0.2023, 0.3629, 0.6193], ["H", "2a", 0.2361, 0.106, 0.7854], ["H", "2a", 0.2708, 0.4252, 0.2092], ["H", "2a", 0.272, 0.47, 0.3771], ["H", "2a", 0.2667, 0.8649, 0.9824], ["H", "2a", 0.319, 0.6772, 0.5384], ["H", "2a", 0.3474, 0.8809, 0.5469], ["H", "2a", 0.3694, 0.942, 0.7469], ["H", "2a", 0.4756, 0.0558, 0.8905], ["H", "2a", 0.4887, 0.8433, 0.1144], ["H", "2a", 0.5103, 0.1374, 0.2314], ["H", "2a", 0.4673, 0.2647, 0.5009], ["O", "2a", 0.0454, 0.7788, 0.3301], ["O", "2a", 0.2408, 0.7063, 0.121], ["O", "2a", 0.3062, 0.9424, 0.307], ["O", "2a", 0.3138, 0.2131, 0.0631], ["O", "2a", 0.4725, 0.1611, 0.7084], ["N", "2a", 0.134, 0.7048, 0.762]], "relaxed_in": "r²SCAN+rVV10", "starting_structure": "a measured one from the Crystallography Open Database"}, "ground_state": {"method": "r²SCAN+rVV10", "program": "dft", "energy_above_hull_meV_per_atom": 255, "band_gap_eV": 3.71, "magnetic_order": "none"}, "notes_on_the_results": {"notes": ["Spin–orbit coupling doesn't change the gap in r²SCAN on this structure, and so is taken not to change HSE06's.", "The remaining notes are on the crystal's structure and ground state.", "Its volume ends 5% smaller than in the measured structure from which it began. The calculation leaves out thermal and zero-point expansion."]}, "run_times": {"this_property": ["HSE06 single point with band energies (68 atoms, 12 k-points, bands at 7 k-points): 76 s on 16 vCPUs (Intel Xeon).", "r²SCAN single point, 2 runs (68 atoms): 8 s (20 k-points) and 39 s (72 k-points) on 16 vCPUs.", "r²SCAN single point with band energies, 3 runs (68 atoms, 20 k-points): from 19 s (bands at 9 k-points) to 47 s (bands at 69 k-points) on 16 vCPUs (Intel Xeon), summing to 1.8 min.", "r²SCAN+SOC single point with band energies (68 atoms, 20 k-points, with a search for the band edges over many further k-points): 5.3 min on 16 vCPUs (Intel Xeon).", "Together these used 2.4 vCPU-hours.", "Of these, the runs added for a study of the band edges with spin–orbit coupling (methods run: r²SCAN, r²SCAN+SOC) used 2.1 vCPU-hours.", "A calculation may also rest on runs that weren't added for it."]}}